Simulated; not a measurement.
{"title": "Surface group's replacement, on hydroxylated α-Al₂O₃(0001), with 15.3 bridging OH per nm²: aniline replaces a surface OH with NHPh, releasing H₂O", "sort": "surface group's replacement", "process": "Steps of this sort occur in a surface's treatment before or during atomic layer deposition. These molecules and this surface are one of many combinations that were calculated for comparison, and need not be a working process.", "equation": "OH* + aniline → NHPh* + H₂O", "notation": "A star marks what is bound to the surface.", "surface": "hydroxylated α-Al₂O₃(0001), with 15.3 bridging OH per nm²", "molecules": ["aniline", "H₂O, water"], "series": [{"series": "on several surfaces: aniline replaces a surface OH with NHPh, releasing H₂O", "what_changes": "the surface", "here": "hydroxylated α-Al₂O₃(0001), with 15.3 bridging OH per nm²"}, {"series": "on hydroxylated α-Al₂O₃(0001), with 15.3 bridging OH per nm²: HY replaces a surface OH with Y, releasing H₂O", "what_changes": "the molecule HY", "here": "aniline"}], "method": {"slab": "The slab was cut from the bulk crystal, with 4 Al–O₃–Al layers, of which the lowest is held. Each outer Al was replaced by three H. Its back is bare and relaxed. The cell has r²SCAN+rVV10's own lattice constants. For this record DFT relaxed all but the 35 held atoms of the slab's 154 (Al₄₉H₂₁O₈₄), in a periodic cell of 12.58 by 12.58 Å at 120° (1.37 nm²) that is 25 Å high.", "dft": "Plane-wave PAW DFT in our DFT code, with a cutoff of 540 eV (around which the plane waves fade out), the Γ point alone, Gaussian smearing of 0.01 eV and a dipole correction. Each gas is one molecule in a box, at the same cutoff. Structures were converged on r²SCAN+rVV10's own forces, to 0.03 eV/Å unless a doubt says otherwise, by our optimiser, in which a learned potential only chooses the next point. Each energy is then a single point with a search for lower electronic states, magnetic ones included. The values in HSE06-D3(BJ), rev-vdW-DF2, RPBE and ωB97M-V are such single points on r²SCAN+rVV10's structures, and not those methods' own minima or saddles. RPBE has no dispersion term, so can put a state that dispersion binds, as it does a large adsorbed molecule, far too high.", "search": "Paths were searched with the potential PET-MAD (PET-MAD-S 1.6, learned from r²SCAN without spin), with D3(BJ) added. From 8 choices of reacting atoms it relaxed 222 poses with the bonds half made, tried to climb from 32 of them to saddles, and drove the bonds from 20 other starts, and found 21 paths, repeats included. The choices were of these sorts: in place of an OH bonded to two Al, with the molecule's hydrogen going straight to the OH; in place of an OH bonded to two Al, with the molecule's proton passed on by an OH bonded to two Al. A second learned potential made 169 further searches for saddles and relaxed 200 poses of the adsorbed gas. The path that is given began as the second potential's proposal. 7 of the lowest paths were then tried in DFT. The record gives one that runs downhill from the gas if there is one, and otherwise the lowest, preferring those without side reactions. Each saddle has a negative curvature in DFT, and was followed down on both sides. A lower path, or another reaction altogether, may exist. Any barrier between the gas and the path's start wasn't searched for in DFT.", "zero_point_terms": "They are harmonic, from the vibrations of 17 atoms at and around the reacting bonds, with all the others held. Each is for r²SCAN+rVV10's own states, and needn't suit a method whose value is between others. None is given for a value whose free molecule isn't wholly among those atoms.", "warnings": "The optimiser's points go through the program's interface for dynamics, which can warn of a trajectory's energy whenever the search jumps to an unrelated structure. A real change of electronic state at a given structure shows against its single point, and is then listed as a doubt."}, "known_errors": ["This sort of step hasn't been checked against measurements. Where 17 of our saddles' energies from the gas were set against experiments, mostly for small molecules on silicon and metals, r²SCAN+rVV10 was off by 0.38 eV on average (70% of their mean size), and too low in 16. On the same structures the error was 0.30 eV (55%) in rev-vdW-DF2, 0.28 eV (51%) in RPBE.", "In 97 random steps of this kind, searched with one potential, a second search with twice the tries found a path more than 0.1 eV lower, or one with no barrier, in 16, where barriers averaged 0.9 eV. Three slower ones hadn't ended, and neither search can find a mechanism that wasn't among its routes.", "On our structures, mostly of non-metals, VASP's single points repeated 133 of r²SCAN+rVV10's barriers to 0.008 eV on average (1% of their mean size), and 159 reaction energies to 0.012 eV (1%). A finer k-mesh moved such values by under 0.01 eV on average (under 1%), and by 0.17 eV at most.", "Energies are electronic ones, extrapolated to no smearing, with no zero-point, thermal or entropy terms and no spin–orbit coupling. They hold for this slab and coverage, and the slab's size wasn't varied for this case."], "doubts": ["Some of these results are doubtful; see the notes after them."], "reacting_bonds": {"site_and_mechanism": "in place of an OH bonded to two Al, with the molecule's hydrogen going straight to the OH", "bonds_to_form": ["H162–O114", "Al110–N155"], "bonds_to_break": ["N155–H162"], "bonds_free_to_break_or_stay": ["Al100–O114", "Al110–O114"]}, "outcome": "One saddle was found on the path. The path's largest rise is from the adsorbed complex to the products apart.", "values": [{"quantity": "barrier"}, {"quantity": "saddle's energy from the gas"}, {"quantity": "reverse barrier"}, {"quantity": "largest rise"}, {"quantity": "adsorption energy", "definition": "The energy of the adsorbed complex less that of the reactants apart. It's negative where the gas binds, before it reacts. Only places near the reacting sites were searched.", "eV": {"r²SCAN+rVV10": -0.72, "HSE06-D3(BJ)": -0.79, "rev-vdW-DF2": -0.63, "RPBE": 0.18, "ωB97M-V": -0.73}, "agreement": "The slab's 4 methods with dispersion agree on the sign, and span 0.16 eV, or 22% of r²SCAN+rVV10's value. RPBE, without dispersion, has the opposite sign to r²SCAN+rVV10."}, {"quantity": "reaction energy"}, {"quantity": "reaction energy to the lowest product found"}, {"quantity": "reaction energy before anything leaves"}, {"quantity": "desorption energy of what leaves"}], "states": {"about": "All of these are r²SCAN+rVV10's, unless a key names another method. An atom's number is its place in the cell, and a bonded neighbour is any atom within about 1.3 times the sum of the covalent radii, which at a saddle can be a mere contact. Energies count from the surface before the step, with any arriving gas far away. An imaginary wavenumber is from DFT's curvature along a direction that the optimiser's model gave, so its size is a lower limit. Stiff vibrations are the harmonic ones above 1300 cm⁻¹, of the atoms around the reacting bonds alone. A slab's gap and edges are those of the whole thin slab at its k-points, surface states and underside included, so they aren't the material's own. Where a molecule has no bound empty level, its LUMO is a state of its box. The dipole is the whole cell's, and is positive where its positive end is on top.", "in_order": [{"state": "the surface before the step", "is": "a minimum", "lengths_Å": {"Al100–O114": 1.94, "Al110–O114": 1.83}, "stiff_vibrations_per_cm": [3837], "bonded_neighbours_Å": {"Al100": "O92 1.88, O86 1.89, O81 1.89, O128 1.93, O121 1.93, O114 1.94", "Al110": "O129 1.82, O124 1.82, O114 1.83, O93 1.91, O89 1.94, O81 1.95"}, "bader_charges_e": {"Al100": 2.6, "Al110": 2.6, "O114": -1.43}, "gap_eV": {"r²SCAN+rVV10": 5.0, "HSE06-D3(BJ)": 5.69}, "band_edges_from_the_vacuum_eV": {"r²SCAN+rVV10": {"highest_filled": -5.57, "lowest_empty": -0.57}, "HSE06-D3(BJ)": {"highest_filled": -6.32, "lowest_empty": -0.63}}, "dipole_e_Å": 0.84}, {"state": "the arriving gas", "is": "a molecule of C₆H₇N", "lengths_Å": {"N155–H162": 1.01}, "stiff_vibrations_per_cm": [1363, 1373, 1653, 3561, 3661], "bonded_neighbours_Å": {"N155": "H163 1.01, H162 1.01, C156 1.39", "H162": "N155 1.01"}, "bader_charges_e": {"N155": -1.15, "H162": 0.39}, "homo_lumo_gap_eV": {"r²SCAN+rVV10": 4.29, "HSE06-D3(BJ)": 5.05}}, {"state": "the adsorbed complex", "is": "a minimum off the path, the lowest that was found with the gas whole, which may lie at another site", "energy_eV": -0.72, "lengths_Å": {"N155–H162": 1.02, "H162–O128": 1.98, "C161–H143": 2.25}, "stiff_vibrations_per_cm": [1374, 1417, 1688, 3354, 3561, 3837], "bonded_neighbours_Å": {"H143": "O123 0.96", "N155": "H163 1.01, H162 1.02, C156 1.39", "C161": "H168 1.09, C160 1.39, C156 1.40", "H162": "N155 1.02"}, "bader_charges_e": {"O128": -1.5, "H143": 0.59, "N155": -1.16, "C161": -0.05, "H162": 0.44, "sum over the atoms from the gas": 0.01}, "gap_eV": {"r²SCAN+rVV10": 4.1, "HSE06-D3(BJ)": 4.81}, "dipole_e_Å": 0.56}, {"state": "the path's start", "is": "a minimum", "energy_eV": 1.38, "lengths_Å": {"H162–O114": 2.47, "Al110–N155": 2.06, "N155–H162": 1.02, "Al100–O114": 3.43, "Al110–O114": 1.7}, "other_bonds_since_the_reactants": "O81–Al110, O89–Al110 and O93–Al110 parted"}, {"state": "the saddle", "is": "a saddle", "energy_eV": 2.19, "lengths_Å": {"H162–O114": 1.17, "Al110–N155": 1.96, "N155–H162": 1.39, "Al100–O114": 3.2, "Al110–O114": 1.79}, "angles_deg": {"N155–H162–O114": 134, "Al100–O114–H162": 147, "Al110–O114–H162": 79, "H162–N155–Al110": 68, "O114–Al110–N155": 78}, "imaginary_wavenumber_per_cm": 1135, "stiff_vibrations_per_cm": [1369, 1396, 1884, 3144, 3529], "bonded_neighbours_Å": {"Al100": "O81 1.74, O92 1.80, O86 1.83, O128 1.94, O121 1.97", "Al110": "O129 1.72, O124 1.72, O114 1.79, H162 1.94, N155 1.96", "O114": "H135 0.99, H162 1.17, Al110 1.79", "N155": "H163 1.01, C156 1.41, Al110 1.96", "H162": "O114 1.17, Al110 1.94"}, "bader_charges_e": {"Al100": 2.59, "Al110": 2.58, "O114": -1.42, "N155": -1.41, "H162": 0.58}, "gap_eV": {"r²SCAN+rVV10": 3.75, "HSE06-D3(BJ)": 4.87}, "dipole_e_Å": 1.03, "other_bonds_since_the_reactants": "O81–Al110, O89–Al110 and O93–Al110 parted"}, {"state": "the path's end", "is": "a minimum", "energy_eV": 1.39, "lengths_Å": {"H162–O114": 1.01, "Al110–N155": 1.84, "N155–H162": 3.6, "Al100–O114": 3.17, "Al110–O114": 1.84}, "stiff_vibrations_per_cm": [1350, 1409, 1695, 2826, 3090, 3520], "bonded_neighbours_Å": {"Al100": "O81 1.74, O92 1.81, O86 1.84, O128 1.94, O121 1.96", "Al110": "O129 1.73, O124 1.73, O114 1.84, N155 1.84", "O114": "H135 1.00, H162 1.01, Al110 1.84", "N155": "H163 1.01, C156 1.39, Al110 1.84", "H162": "O114 1.01"}, "bader_charges_e": {"Al100": 2.59, "Al110": 2.58, "O114": -1.4, "N155": -1.48, "H162": 0.65}, "gap_eV": {"r²SCAN+rVV10": 3.98, "HSE06-D3(BJ)": 4.44}, "dipole_e_Å": 0.65, "other_bonds_since_the_reactants": "O81–Al110, O89–Al110 and O93–Al110 parted"}, {"state": "the surface after the step", "is": "a minimum", "lengths_Å": {"Al110–N155": 1.83}, "stiff_vibrations_per_cm": [1312, 1381, 3500], "bonded_neighbours_Å": {"Al100": "O81 1.75, O92 1.84, O86 1.86, O121 1.88, O128 1.92", "Al110": "O129 1.72, O124 1.74, O117 1.85, N155 1.83", "N155": "H163 1.01, C156 1.40, Al110 1.83"}, "bader_charges_e": {"Al100": 2.59, "Al110": 2.56, "N155": -1.46}, "gap_eV": {"r²SCAN+rVV10": 4.12, "HSE06-D3(BJ)": 4.68}, "band_edges_from_the_vacuum_eV": {"r²SCAN+rVV10": {"highest_filled": -5.23, "lowest_empty": -1.11}, "HSE06-D3(BJ)": {"highest_filled": -5.71, "lowest_empty": -1.03}}, "dipole_e_Å": 0.69, "other_bonds_since_the_reactants": "Al110–O117 formed, and O81–Al110, O89–Al110 and O93–Al110 parted"}, {"state": "the leaving gas", "is": "a molecule of H₂O", "lengths_Å": {"H162–O114": 0.96}, "stiff_vibrations_per_cm": [1642, 3812, 3914], "bonded_neighbours_Å": {"O114": "H162 0.96, H135 0.96", "H162": "O114 0.96"}, "bader_charges_e": {"O114": -1.14, "H162": 0.57}, "homo_lumo_gap_eV": {"r²SCAN+rVV10": 7.22, "HSE06-D3(BJ)": 7.97}}]}, "structures": {"about": "Positions in Å of the reacting groups and the atoms that hold them, with the vacuum along +z. The slab is periodic in its plane, so two bonded atoms may be printed a cell apart. The minima and saddles are r²SCAN+rVV10's."}, "notes_on_the_results": {"doubts": ["The path's start lies 2.10 eV above the adsorbed complex. No path up to it was converged, so a higher saddle may lie there. Or a much easier way may start from that complex.", "Another proposed path, which might be lower, came to nothing in DFT. It reacted in another way first.", "This path's product lies 2.0 eV above the lowest that was found in r²SCAN+rVV10, so the rise to it is this path's alone, and the step's may be far lower."]}, "run_times": ["search for the step's paths with the learned potential PET-MAD and D3(BJ) (168 atoms): 14,813 s on 16 vCPUs (AMD EPYC).", "first guesses at the step's saddles with the learned potential PET-MAD and D3(BJ) (168 atoms): 700 s on 16 vCPUs (AMD EPYC).", "searches for saddles and their ends with a learned potential, and not DFT, 3 runs (168 atoms): 37 to 597 s each on one shared H100.", "turning groups about their bonds, with no energies: 4 s on 4 vCPUs (AMD EPYC).", "relaxations with a learned potential, and not DFT, 2 runs (165 to 168 atoms): 46 to 61 s each on one shared H100.", "checks of the proposed structures with the learned potential PET-MAD and D3(BJ), 2 runs (168 atoms): 35 to 1,780 s each on 8 vCPUs (AMD EPYC).", "r²SCAN+rVV10 relaxation in our DFT code, with the learned potential PET-MAD choosing the steps, 13 runs (154 to 168 atoms): 34 to 234 s each on 16 vCPUs (AMD EPYC).", "r²SCAN+rVV10 single point in our DFT code, with a search for lower electronic states, 16 runs (154 to 168 atoms): 48 to 258 s each on 16 vCPUs (AMD EPYC, Intel Xeon).", "r²SCAN+rVV10 relaxation of a molecule in our DFT code, with the learned potential PET-MAD choosing the steps, 2 runs (3 to 14 atoms): 34 to 38 s each on 8 vCPUs (AMD EPYC).", "r²SCAN+rVV10 single point of a molecule in our DFT code, with a search for lower electronic states, 2 runs (3 to 14 atoms): 30 to 66 s each on 8 vCPUs (AMD EPYC, Intel Xeon).", "r²SCAN+rVV10 search for saddles and their ends in our DFT code, with the learned potential PET-MAD choosing the steps (168 atoms): 4,724 s on 16 vCPUs (AMD EPYC).", "search for the lowest product with the learned potential PET-MAD and D3(BJ) (168 atoms): 922 s on 16 vCPUs (AMD EPYC).", "rev-vdW-DF2 single point in our DFT code, with a search for lower electronic states, 2 runs (154 to 165 atoms): 30 to 61 s each on 16 vCPUs (AMD EPYC).", "RPBE single point in our DFT code, with a search for lower electronic states, 2 runs (154 to 165 atoms): 27 to 49 s each on 16 vCPUs (AMD EPYC).", "HSE06-D3(BJ) single point in our DFT code, with a search for lower electronic states (165 atoms): 15 s on one H200.", "ωB97M-V single point in our DFT code, with a search for lower electronic states, 2 runs (154 to 165 atoms): 21 to 23 s each on one H200.", "rev-vdW-DF2 single point of a molecule in our DFT code, with a search for lower electronic states, 2 runs (3 to 14 atoms): 22 to 34 s each on 8 vCPUs (AMD EPYC).", "RPBE single point of a molecule in our DFT code, with a search for lower electronic states, 2 runs (3 to 14 atoms): 13 to 19 s each on 8 vCPUs (AMD EPYC).", "HSE06-D3(BJ) single point of a molecule in our DFT code, with a search for lower electronic states, 2 runs (3 to 14 atoms): 22 to 44 s each on 8 vCPUs (AMD EPYC).", "ωB97M-V single point of a molecule in our DFT code, with a search for lower electronic states, 2 runs (3 to 14 atoms): 66 to 121 s each on 8 vCPUs (AMD EPYC).", "HSE06-D3(BJ) single point in our DFT code, with a search for lower electronic states (154 atoms): 18 s on one H100.", "rev-vdW-DF2 single points on 4 structures in our DFT code, with a search for lower electronic states (168 atoms): 246 s on 16 vCPUs (AMD EPYC).", "RPBE single points on 4 structures in our DFT code, with a search for lower electronic states (168 atoms): 166 s on 16 vCPUs (AMD EPYC).", "HSE06-D3(BJ) single points on 4 structures in our DFT code, with a search for lower electronic states (168 atoms): 56 s on one H200.", "ωB97M-V single points on 4 structures in our DFT code, with a search for lower electronic states (168 atoms): 87 s on one H200.", "r²SCAN+rVV10 force constants by finite differences in our DFT code, 5 runs (154 to 168 atoms): 633 to 1,412 s each on 16 vCPUs (AMD EPYC, Intel Xeon).", "r²SCAN+rVV10 force constants by finite differences in our DFT code, 2 runs (3 to 14 atoms): 70 to 127 s each on 8 vCPUs (AMD EPYC)."]}